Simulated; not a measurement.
{"formula": "K3TlNp2O9", "space_group": "P-3m1", "property": "effective masses", "method": {"name": "r²SCAN without spin–orbit coupling or phonons, as the bare bands' conductivity masses, averaged over each edge's carriers at 300 K", "program": "The DFT code and BoltzTraP2 26.3.1"}, "notes": ["A carrier's mass is the harmonic mean over directions.", "The distance to the next band is the least at one k-point, among the states within 0.1 eV of the edge.", "The moments are held in their order, which a real crystal may have lost at 300 K. Another order, even of nearly the same energy, can halve or double a heavy mass.", "Values are capped at 50 mₑ. A heavier mass is only rough, and the interpolation's noise can make it far too light.", "In reality an actinide's 5f bands are much changed by spin–orbit coupling and by correlation, which are left out, so the figures for any edge that is made of them are only a rough guide.", "The remaining notes are on the crystal's structure and ground state.", "A partly filled 5f shell has several states in r²SCAN, and a calculation can end in one that is up to 0.1 eV per atom above the lowest, with another gap and another ranking of the magnetic orders.", "The ground state's moments on neptunium are the spins alone, without the orbital moments that spin–orbit coupling brings. The real moments on neptunium, and their order, may be quite different, or they may vanish.", "r²SCAN puts the filled 5f levels of neptunium too high and the empty ones too low, so the real gap may be much wider than r²SCAN's, as it was by 1.5 to 2 eV in our tests of three dioxides.", "With spin–orbit coupling a gap in r²SCAN is usually too narrow, so it needn't be nearer the real one than the gap without.", "r²SCAN can choose the wrong magnetic order, or give one to a crystal that really has none."], "caution": "Some of these results are doubtful; see the notes after them.", "structure": {"cell": {"a": 6.001, "c": 7.379}, "sites": [["K", "1a", 0, 0, 0], ["K", "2d", "1/3", "2/3", 0.3422], ["Tl", "1b", 0, 0, 0.5], ["Np", "2d", "1/3", "2/3", 0.8329], ["O", "3e", 0.5, 0, 0], ["O", "6i", 0.1748, 0.8252, 0.6789]], "relaxed_in": "r²SCAN", "starting_structure": "a calculated one from the Alexandria database"}, "values": {"electron_mass_mₑ": 1.6, "electron_masses_by_direction_mₑ": {"in the ab plane": 2.2, "along c": 1.1}, "electron_density_of_states_mass_mₑ": 1.6, "effective_density_of_conduction_states_at_300_K_per_cm3": 5.2e+19, "conduction_bottom_at": "Γ", "distance_to_the_next_conduction_band_of_its_spin_eV": 0.29, "hole_mass_mₑ": "over 50", "hole_masses_by_direction_mₑ": {"in the ab plane": "over 50", "along c": "over 50"}, "hole_density_of_states_mass_mₑ": 43, "effective_density_of_valence_states_at_300_K_per_cm3": 7.1e+21, "valence_top_at": "K", "distance_to_the_next_valence_band_of_its_spin_eV": 0.27}, "ground_state": {"method": "r²SCAN", "program": "dft", "energy_above_hull_meV_per_atom": 24, "magnetic_order": "antiferromagnetic"}, "notes_on_the_results": {"notes": ["The valence band comes within 0.02 eV of its top at Γ too.", "Holes, whose edge lies at K: 4600 mₑ in the ab plane and 710 along c, with a harmonic mean of 1600. Their band comes within 0.02 eV of that edge at Γ, where the gap counts as direct. Their density-of-states mass, with all bands and valleys, is 43.2 mₑ. At the edge's own wavevector, the next band of its spin lies 0.55 eV lower. Among the states within 0.1 eV of the edge, that vertical distance falls to about 0.27 eV.", "HSE06 puts the valence top at A, so the holes' masses may differ from these.", "The gap of these bands, 1.68 eV, is well under HSE06's, 2.90, so their edges may be other states than the real ones, or have other shapes."], "on_the_method": {"known_error": "We have no test on magnets or on bands as narrow as its holes', whose masses depend strongly on the functional, and whose real carriers often hop as small polarons."}}, "run_times": {"this_property": ["r²SCAN single point with band energies, 5 runs (15 atoms, 144 k-points, spin-polarised): from 35 s (bands at 62 k-points) to 1.9 min (bands at 320 k-points) on 16 vCPUs (Intel Xeon), summing to 6.2 min.", "BoltzTraP2, band interpolation and Boltzmann transport (15 atoms, 12 bands, 263 irreducible k-points): 5 s on 4 vCPUs (AMD EPYC).", "Together these used 1.7 vCPU-hours."]}}